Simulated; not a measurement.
{"formula": "C7H7BrN2O", "space_group": "P-1", "property": "band gap under pressure", "method": {"name": "r²SCAN+rVV10, from cells of slightly less and more volume with the shape and atoms relaxed, at 0 K", "program": "dft", "known_error": "In our tests of r²SCAN on nine mostly stiff crystals without moments, the gap's dE/d ln V was on average 1.0 eV from the measured one and its dE/dP 7 meV per GPa, though a soft crystal's error per GPa can be many times that."}, "notes": ["Its molecules, chains or layers are only weakly bound to one another, so the modulus, and any slope per GPa, is rough.", "The remaining notes are on the crystal's structure and ground state.", "In a crystal of molecules, the gap in r²SCAN+rVV10 was typically 35 to 45% narrower than by G₀W₀ in our tests."], "caution": "Some of these results are doubtful; see the notes after them.", "structure": {"cell": {"a": 7.115, "b": 7.655, "c": 8.207, "alpha": 66.23, "beta": 66.46, "gamma": 72.45}, "sites": [["C", "2i", 0.1271, 0.3328, 0.3037], ["C", "2i", 0.1711, 0.1795, 0.0685], ["C", "2i", 0.1773, 0.2365, 0.4868], ["C", "2i", 0.2293, 0.0115, 0.0244], ["C", "2i", 0.2594, 0.0068, 0.3484], ["C", "2i", 0.3065, 0.84, 0.1439], ["C", "2i", 0.3237, 0.8348, 0.3082], ["H", "2i", -0.0386, 0.3905, 0.3269], ["H", "2i", 0.1159, 0.3194, 0.9816], ["H", "2i", 0.2168, 0.016, 0.8958], ["H", "2i", 0.2176, 0.4479, 0.2066], ["H", "2i", 0.2901, 0.9318, 0.6124], ["H", "2i", 0.3582, 0.7094, 0.1053], ["H", "2i", 0.3859, 0.7042, 0.402], ["O", "2i", 0.1539, 0.3076, 0.6025], ["N", "2i", 0.188, 0.1732, 0.2285], ["N", "2i", 0.2524, 0.0436, 0.5001], ["Br", "2i", 0.3453, 0.6329, 0.8025]], "relaxed_in": "r²SCAN+rVV10", "starting_structure": "a measured one from the Crystallography Open Database"}, "values": {"gap_slope_with_pressure_meV_per_GPa": 0.6, "gap_slope_with_log_volume_eV": -0.01, "least_direct_gap_slope_with_log_volume_eV": -0.01, "hydrostatic_bulk_modulus_GPa": 13.8}, "ground_state": {"method": "r²SCAN+rVV10", "program": "dft", "energy_above_hull_meV_per_atom": 216, "band_gap_eV": 2.67, "magnetic_order": "none"}, "notes_on_the_results": {"notes": ["With 2% less and more volume (steps of 0.02 in ln V), and the shape and atoms relaxed, the pressure changes by +0.29 and −0.26 GPa, which is a bulk modulus of 13.8 GPa. Each 1% of volume changes a by 0.41%, b by 0.24% and c by 0.37%, and the angles too.", "The r²SCAN+rVV10 gap changes by 0 meV when squeezed and by 0 meV when stretched, so dE/d ln V is −0.01 eV and dE/dP is 0.6 meV per GPa.", "The gap stays direct, so the least direct gap has nearly the same slope.", "A slope of under 1 eV in the volume is within the method's error, so even its sign is unsure.", "The remaining notes are on the crystal's structure and ground state.", "Its volume ends 6% smaller than in the measured structure from which it began. The calculation leaves out thermal and zero-point expansion."]}, "run_times": {"this_property": ["r²SCAN+rVV10 relaxation in a fixed cell, 11 runs (36 atoms, 120 k-points): from 16 s (1 step) to 82 s (7 steps) on 16 vCPUs, summing to 9.6 min.", "r²SCAN+rVV10 single point with band energies, 3 runs (36 atoms, 36 k-points): from 10 s (bands at 36 k-points) to 12 s (bands at 48 k-points) on 16 vCPUs (Intel Xeon), summing to 32 s.", "Together these used 2.7 vCPU-hours."]}}